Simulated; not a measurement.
{"subject": "Diffusion of one Co adatom on Cu(100) with Ga in a quarter of its top layer", "series": ["Adatoms on Cu(100) with Ga in a quarter of its top layer, in which the adatom changes", "Co adatoms on Cu(100), with a solute in a quarter of its top layer, in which the solute changes"], "substrate": "The cell has Cu₇₆Ga₄ and one adatom, in 10.07 × 10.07 Å at 90°, and is 22.6 Å high. It was cut from the fcc crystal (a = 3.561 Å in r²SCAN+rVV10), with close-packed rows along x, and its lowest 32 atoms are held. The added element's arrangement is a chosen model, p(2×2), and wasn't compared with others, such as mixed, clustered or misfitted ones. The clean slab was relaxed in each semilocal method, also from one random shake, which found nothing lower by over 0.02 eV. No other reconstruction was tried, whatever the real face does.", "method": {"r²SCAN+rVV10": "Plane-wave PAW in the DFT code, with a cutoff of 510 eV (the middle of a smooth one), 3 × 3 k-points centred on Γ, Gaussian smearing of 0.15 eV extrapolated to zero, and a dipole correction. Spin is collinear, with a free moment. Each site and saddle is converged to 0.03 eV/Å on DFT's own forces, and each saddle's DFT curvature along its path is negative or nearly zero, unless a doubt says otherwise. Forces had an SCF tolerance of 1e-6 eV an atom, which is looser than the default. Each energy had the default, and the program's search for lower electronic states.", "PBEsol": "Converged in the same way at its own lattice constant (+0.1%), with a cutoff of 420 eV. r²SCAN+rVV10's points didn't give its barriers, so it had a search of its own, from those paths.", "RPBE": "Converged in the same way at its own lattice constant (+3.2%), with a cutoff of 420 eV. r²SCAN+rVV10's points didn't give its barriers, so it had a search of its own, from those paths.", "search": "The learned potential PET-OMat-S v1.0.0, corrected to this case's 32 r²SCAN+rVV10 points, proposed the structures. From 9 unlike places it found 1 site and traced 2 paths between sites, and 4 exchanges with one surface atom, of which DFT followed the lowest if it came within about 0.6 eV of the hops. Every energy here is DFT's, but which sites a saddle joins, and the stability of each point in other directions, rest on that corrected potential.", "left_out": "The energies have no zero-point or thermal part, and no spin–orbit coupling. The cell is neutral, and the surface has no defects but those named."}, "known_errors": ["No measurement on a strained, capped, alloyed or partly covered metal was compared. Against 87 measured barriers on flat faces, mostly of metals, r²SCAN+rVV10's median error is 26% (0.08 eV), more often too high than too low, which misses our mark of 20%. Between cases that share an adatom or a substrate and differ by over 0.1 eV, it has the right order in 169 of 186 pairs, with a mean error of 47% of the mean difference. The measurements have errors too, and those of different laboratories sometimes differ severalfold. On the 67 that all three have, the median errors are 25% in r²SCAN+rVV10, 26% in PBEsol and 19% in RPBE.", "Against 26 measured adsorption energies of metal atoms, nearly all on metals, r²SCAN+rVV10's median error is 26% (0.53 eV; always guessing the measured median gives 15%), and it binds too strongly in 21. That misses our mark of 10%.", "A harder search from other starts, begun on another potential, was made for 24 random cases of this sort. It changed none of 31 barriers by over 0.03 eV, and 2 more had a value in only one of the searches. Rearranged structures are only met by chance, and it met one over 0.1 eV below the usual search's lowest in 1 of those cases. In one its lowest site was 1.6 eV (20%) higher.", "In 15 random cases on flat metals, two more layers with a finer k-mesh and more vacuum changed barriers by a mean of 0.01 eV (2% of their mean size) and at most 0.03 eV, and adsorption energies by a mean of 0.04 eV (1% or less of their mean size) and at most 0.14 eV. In 1 case the larger cell gave no barrier. In one more the two cells' lowest sites were unlike structures, 2.8 eV apart.", "In 11 random cases on flat metals, a wider cell changed barriers by a mean of 0.01 eV (3% of their mean size) and at most 0.07 eV, and adsorption energies by a mean of 0.04 eV (1% of their mean size) and at most 0.11 eV. In one more the two cells' lowest sites were unlike structures, 1.1 eV apart."], "meanings": "An adsorption energy is from the clean slab and the free atom, and is negative where the atom binds. A barrier for hopping is the highest saddle on the lowest route that was found from the adatom's lowest site to a copy of it, less that site's energy. A structure counts as rearranged, and not as a site, if an atom of the slab has left its place, or if the adatom lies over 2 Å below where it would touch the slab from above (by covalent radii). In an exchange the adatom takes a surface atom's place, and that atom becomes the adatom. Its barrier also counts from the lowest site.", "energies_eV": {"barrier for hopping, in the easiest direction": {"r²SCAN+rVV10": 0.646, "PBEsol": 0.822, "RPBE": 0.624}, "barrier for exchange with a surface atom": {"r²SCAN+rVV10": 0.64, "PBEsol": 0.462, "RPBE": 0.423}, "adsorption energy": {"r²SCAN+rVV10": -3.398, "PBEsol": -3.759, "RPBE": -2.687}}, "agreement_between_methods": ["The barrier for hopping spans 0.198 eV among these 3 methods, or 28% of their mean size.", "The adsorption energy spans 1.072 eV among these 3 methods, or 33% of their mean size.", "Of the easiest hop and exchange, exchange is lower in PBEsol and RPBE, while the two lie within 0.02 eV in r²SCAN+rVV10.", "They agree on the sign of each energy that more than one of them gives."], "rates_per_second": {"about": "At 25, 100, 250 and 400 °C, for crossing one copy of that saddle from the site that its barrier counts from, by transition-state theory with no tunnelling or recrossing. Every method takes r²SCAN+rVV10's prefactors, which treat the adatom alone, on a held slab, as a quantum harmonic oscillator. The prefactors haven't been checked against measurements, and an error of 0.1 eV in a barrier changes a rate 49-fold at 25 °C and 5.6-fold at 400 °C.", "hopping, in the easiest direction": {"prefactor": "3.9e12, 3.9e12, 3.9e12, 3.9e12 (from vibrations of 4.0, 4.3 and 5.3 THz at the site, and 4.0 and 5.8 THz across the saddle)", "r²SCAN+rVV10": "4.7e1, 7.4e3, 2.3e6, 5.7e7", "PBEsol": "5.0e-2, 3.1e1, 4.7e4, 2.7e6", "RPBE": "1.1e2, 1.5e4, 3.8e6, 8.3e7", "fastest_over_slowest": "2.2e3, 4.7e2, 81, 30"}, "exchange with a surface atom": {"prefactor": "3.9e12, 3.9e12, 3.9e12, 3.9e12 (assumed to be that for hopping in the easiest direction, so these rates may be tenfold off or more)", "r²SCAN+rVV10": "6.0e1, 8.9e3, 2.7e6, 6.3e7", "PBEsol": "6.1e4, 2.2e6, 1.4e8, 1.3e9", "RPBE": "2.8e5, 7.6e6, 3.3e8, 2.6e9", "fastest_over_slowest": "4.7e3, 8.5e2, 1.2e2, 42"}}, "routes_in_r²SCAN+rVV10": {"barrier for hopping, in the easiest direction": "Routes of this height span the whole plane. On the corrected potential one of them has 2 moves, of 2.6 and 2.5 Å, and advances by (5.0, 0.0) Å.", "barrier for exchange with a surface atom": "On the corrected potential the Ga atom that is pushed out ends 3.6 Å from where the adatom was."}, "sites_and_saddles_in_r²SCAN+rVV10": {"lowest site": {"place": "a fourfold hollow", "nearest_neighbours_A": "1 Ga at 2.41, 3 Cu at 2.41", "height_over_the_clean_slab's_outermost_atom_A": 1.49, "most_displaced_atom_of_the_slab": "Ga, by 0.10 Å", "adatom's_Bader_charge_e": 0.12, "adatom's_Hirshfeld_moment_muB": 2.08, "cell's_moment_muB": 2.12, "change_in_the_work_function_eV": -0.31, "atoms_around_the_adatom_A": "Co 0.00 0.00 0.00; Ga -1.35 -1.35 -1.46; Cu -1.30 1.27 -1.58; Cu 1.27 -1.30 -1.58; Cu 1.26 1.26 -1.62; Cu -0.03 -0.03 -3.38"}, "saddle of the hop": {"energy_over_the_lowest_site_eV": 0.646, "place": "a bridge", "nearest_neighbours_A": "1 Cu at 2.30, 1 Ga at 2.34", "height_over_the_clean_slab's_outermost_atom_A": 1.76, "most_displaced_atom_of_the_slab": "Ga, by 0.12 Å", "adatom's_Bader_charge_e": 0.13, "adatom's_Hirshfeld_moment_muB": 2.13, "cell's_moment_muB": 2.12, "change_in_the_work_function_eV": -0.45, "adatom's_rough_share_of_the_motion_along_the_path": 0.94, "atoms_around_the_adatom_A": "Co 0.00 0.00 0.00; Cu 0.00 1.22 -1.95; Ga 0.00 -1.48 -1.82; Cu 2.48 1.14 -1.85; Cu -2.48 1.14 -1.85; Cu 2.52 -1.36 -1.84; Cu -2.52 -1.36 -1.84; Cu 1.26 -0.12 -3.66; Cu -1.26 -0.12 -3.66; Ga 0.00 3.66 -1.77"}, "saddle of the exchange": {"energy_over_the_lowest_site_eV": 0.64, "nearest_neighbours_A": "2 Cu at 2.32, 1 Ga at 2.36, 1 Cu at 2.58, 1 Cu at 2.78", "height_over_the_clean_slab's_outermost_atom_A": 0.92, "most_displaced_atom_of_the_slab": "Ga, by 1.62 Å, with its neighbours 1 Cu at 2.33, 1 Cu at 2.34, 1 Co at 2.36, 1 Cu at 2.48 Å", "adatom's_Bader_charge_e": 0.14, "adatom's_Hirshfeld_moment_muB": 2.04, "cell's_moment_muB": 2.01, "change_in_the_work_function_eV": -0.07, "adatom's_rough_share_of_the_motion_along_the_path": 0.67, "atoms_around_the_adatom_A": "Co 0.00 0.00 0.00; Cu 0.87 -1.86 -1.08; Cu -1.86 0.87 -1.08; Ga 1.66 1.67 0.10; Cu -1.68 -1.68 -1.02; Cu -0.42 -0.42 -2.71; Cu 2.06 -0.49 -2.77; Cu -0.49 2.06 -2.77; Cu 3.43 0.64 -1.03; Cu 0.64 3.43 -1.03; Cu 1.99 1.99 -2.75; Cu 3.33 -1.81 -1.06; Cu -1.81 3.33 -1.06; Cu -0.48 -2.98 -2.82; Cu -2.98 -0.48 -2.82"}, "end of the exchange": {"nearest_neighbours_A": "1 Ga at 2.44, 1 Cu at 2.48, 1 Cu at 2.49, 3 Cu at 2.50, 1 Cu at 2.54, 2 Cu at 2.59", "height_over_the_clean_slab's_outermost_atom_A": -0.12, "most_displaced_atom_of_the_slab": "Ga, by 2.33 Å, with its neighbours 2 Cu at 2.43, 1 Co at 2.44, 1 Cu at 2.45 Å", "place": "in the place of the atom that it pushed out", "adatom's_Bader_charge_e": 0.11, "adatom's_Hirshfeld_moment_muB": 1.86, "cell's_moment_muB": 1.83, "change_in_the_work_function_eV": -0.08, "atoms_around_the_adatom_A": "Co 0.00 0.00 0.00; Ga 1.29 1.29 1.63; Cu -1.23 -1.23 -1.77; Cu 0.03 -2.49 -0.01; Cu -2.49 0.03 -0.01; Cu 1.29 -1.22 -1.76; Cu -1.22 1.29 -1.76; Cu 1.29 1.29 -1.77; Cu 0.01 2.59 0.02; Cu 2.59 0.01 0.02; Cu -2.47 -2.47 -0.03; Cu 2.54 -2.48 -0.02; Cu -2.48 2.54 -0.02; Cu 0.03 0.03 -3.56; Cu 2.58 2.58 0.00"}}, "in_the_other_searches": {"PBEsol": {"lowest site": {"place": "a fourfold hollow", "nearest_neighbours_A": "1 Ga at 2.31, 2 Cu at 2.35, 1 Cu at 2.36", "size_of_the_adatom's_moment_muB": 1.77}, "saddle of the easiest hop": {"place": "a bridge", "nearest_neighbours_A": "1 Cu at 2.26, 1 Cu at 2.28", "size_of_the_adatom's_moment_muB": 2.05}}, "RPBE": {"lowest site": {"place": "a fourfold hollow", "nearest_neighbours_A": "1 Ga at 2.42, 1 Cu at 2.44, 1 Cu at 2.45, 1 Cu at 2.46", "size_of_the_adatom's_moment_muB": 1.96}, "saddle of the easiest hop": {"place": "a bridge", "nearest_neighbours_A": "1 Cu at 2.36, 1 Cu at 2.38", "size_of_the_adatom's_moment_muB": 2.15}}}, "clean_surface": {"work_function_eV": {"r²SCAN+rVV10": 4.66, "PBEsol": 4.63, "RPBE": 4.32}, "top_layer's_d_band_centre_from_the_Fermi_level_eV": {"r²SCAN+rVV10": {"Cu": -2.7}}}, "free_atom": {"moment_muB": {"r²SCAN+rVV10": 3.0, "PBEsol": 3.0, "RPBE": 3.0}}, "run_times": ["r²SCAN+rVV10 relaxation of a bulk metal in the DFT code (1 atoms): 8 s on 8 vCPUs (AMD EPYC).", "r²SCAN+rVV10 relaxation of a clean slab (80 atoms): 376 s on 16 vCPUs (AMD EPYC).", "search for sites and paths on the learned potential PET-OMat-S v1.0.0 (81 atoms): 268 s on 8 vCPUs (AMD EPYC).", "r²SCAN+rVV10 single points that steer the search in the DFT code, 7 runs (81 atoms): 501 to 1,483 s each on 16 vCPUs (AMD EPYC, AMD EPYC 9755, Intel Xeon).", "search for sites and paths on the learned potential PET-OMat-S v1.0.0, corrected to the DFT points so far, 9 runs (81 atoms): 125 to 249 s each on 8 vCPUs (AMD EPYC, Intel Xeon).", "r²SCAN+rVV10 points that settle a minimum, and its search for lower states, in the DFT code, 2 runs (81 atoms): 620 to 1,616 s each on 16 vCPUs (AMD EPYC, Intel Xeon).", "r²SCAN+rVV10 points that settle a saddle, and its search for lower states, in the DFT code, 3 runs (81 atoms): 780 to 4,342 s each on 16 vCPUs (AMD EPYC).", "r²SCAN+rVV10 single point of a clean slab, with the search for lower states, in the DFT code (80 atoms): 846 s on 16 vCPUs (Intel Xeon).", "r²SCAN+rVV10 states of a free atom in the DFT code (1 atoms): 152 s on 8 vCPUs (AMD EPYC).", "r²SCAN+rVV10 single points for the adatom's vibrations in the DFT code, 2 runs (81 atoms): 1,571 to 1,889 s each on 16 vCPUs (AMD EPYC 9755).", "PBEsol relaxation of a bulk metal in the DFT code (1 atoms): 7 s on 8 vCPUs (AMD EPYC).", "PBEsol relaxation of a clean slab, 2 runs (80 atoms): 35 to 385 s each on 16 vCPUs (AMD EPYC, Intel Xeon).", "PBEsol single point of a clean slab, with the search for lower states, in the DFT code (80 atoms): 220 s on 16 vCPUs (AMD EPYC).", "PBEsol states of a free atom in the DFT code (1 atoms): 26 s on 8 vCPUs (AMD EPYC).", "PBEsol points that settle a minimum, and its search for lower states, in the DFT code, 2 runs (81 atoms): 318 to 1,637 s each on 16 vCPUs (AMD EPYC, Intel Xeon).", "PBEsol points that settle a saddle, and its search for lower states, in the DFT code, 3 runs (81 atoms): 478 to 1,588 s each on 16 vCPUs (AMD EPYC, Intel Xeon).", "PBEsol single points that steer the search in the DFT code, 3 runs (81 atoms): 95 to 573 s each on 16 vCPUs (AMD EPYC, Intel Xeon).", "RPBE relaxation of a bulk metal in the DFT code (1 atoms): 6 s on 8 vCPUs (AMD EPYC).", "RPBE relaxation of a clean slab, 2 runs (80 atoms): 36 to 466 s each on 16 vCPUs (AMD EPYC, Intel Xeon).", "RPBE single point of a clean slab, with the search for lower states, in the DFT code (80 atoms): 439 s on 16 vCPUs (Intel Xeon).", "RPBE states of a free atom in the DFT code (1 atoms): 30 s on 8 vCPUs (AMD EPYC).", "RPBE points that settle a minimum, and its search for lower states, in the DFT code, 2 runs (81 atoms): 337 to 930 s each on 16 vCPUs (AMD EPYC, Intel Xeon).", "RPBE points that settle a saddle, and its search for lower states, in the DFT code, 3 runs (81 atoms): 886 to 1,558 s each on 16 vCPUs (Intel Xeon).", "RPBE single points that steer the search in the DFT code, 3 runs (81 atoms): 263 to 335 s each on 16 vCPUs (AMD EPYC, Intel Xeon)."]}